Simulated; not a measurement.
{"formula": "BaMgPd2Zn2", "space_group": "P-3m1", "property": "optical response and colour of a metal", "method": {"name": "r²SCAN", "program": "dft", "known_error": "In our tests on 21 metals, its reflectance near 633 nm missed the measured one by 4 percentage points in the median, but by 19 to 28 in copper, TiN and AuAl₂, and in an earlier test by 38 in VN."}, "notes": ["The spectrum is that of independent particles, without local fields or spin–orbit coupling. The free electrons' damping isn't calculated, but taken as 0.1 eV. The transitions between bands are smeared by 0.1 eV, and their lifetimes, which would smooth peaks and dips, are left out.", "A reflectance is a flat surface's at normal incidence, and the colour is that of its mirror reflection in daylight. They and ε are means over polarisations. The film is free-standing and has that mean ε, and the sunlight is AM1.5G. The sphere is far smaller than the wavelength, and a value for a range is a mean over photon energy.", "The lowest plasmon is taken as the first energy at which ε₁ rises through zero with an ε₂ under 2, or under 5 if that zero is sharp. The strongest peak of energy loss can lie far higher."], "structure": {"cell": {"a": 4.434, "c": 7.572}, "sites": [["Ba", "1a", 0, 0, 0], ["Mg", "1b", 0, 0, 0.5], ["Pd", "2d", "1/3", "2/3", 0.327], ["Zn", "2d", "1/3", "2/3", 0.6731]], "relaxed_in": "r²SCAN", "starting_structure": "a calculated one from the Alexandria database"}, "values": {"unscreened_plasma_energy_of_free_electrons_eV": 4.95, "least_unscreened_plasma_energy_over_polarisations_eV": 3.34, "polarisation_of_plasmon_and_onset": "across c", "lowest_plasmon_eV": 6.48, "interband_onset_eV": null, "reflectance_percent": {"450 nm": 52, "550 nm": 68, "633 nm": 74, "650 nm": 74}, "permittivity_at_633_nm": {"ε1": -9.6, "ε2": 11}, "interband_ε2": {"0.5 eV": 50, "0.75 eV": 37, "1 eV": 29, "1.25 eV": 21, "1.5 eV": 18, "2 eV": 10, "3 eV": 5.9, "5 eV": 3.5}, "plasmonic_quality_−ε1/ε2_at_633_nm": 0.85, "colour_CIELAB": {"L*": 86, "a*": 1, "b*": 13, "C*": 13}, "sunlight_absorbed_by_an_opaque_piece_percent": 32, "daylight_through_a_10_nm_film_percent": 39, "width_of_hyperbolic_range_eV": 0.0, "absorption_of_a_small_sphere_in_water_um2_per_um3": {"400 to 700 nm": 31, "700 to 1350 nm": 3.5}, "mean_interband_ε2_from_800_to_2500_nm": 29}, "ground_state": {"method": "r²SCAN", "program": "dft", "energy_above_hull_meV_per_atom": 20, "magnetic_order": "none"}, "notes_on_the_results": {"notes": ["The free electrons' plasma energy is 4.95 eV (5.6 across c and 3.3 along c). The plasmon is given for light polarised across c, where the crystal conducts best. With the transitions between bands, the lowest plasmon lies at 6.48 eV, where that polarisation's ε₁ rises through zero and ε₂, with the free electrons' part, is 1.8. By axis, the lowest plasmons are: 6.48 eV across c and none under 8 eV (a zero at 0.71 eV is too damped) along c.", "For light polarised across c, the ε₂ of the transitions between bands is already over 1 at 0.3 eV, the lowest energy that is looked at, so no onset is given. A clear window, in which it stays under 1 just above the plasmon, is looked for only where the plasmon lies under 5 eV.", "At 633 nm, by axis, ε is −13 + 5.6i across c and −2.6 + 22i along c. Depending on the polarisation, it reflects 82% across c and 58% along c, a contrast of 24 points.", "Between 0.5 and 5 eV, a small sphere of it in water absorbs with its most prominent peak at 3.44 eV, where its cross-section for each volume is 71 μm² per μm³ and ε is −2.8 + 3.4i for the polarisation that absorbs most. By 5 eV that cross-section has risen further, to 102. The sphere's plasmon needs ε₁ near −3.5 and a small ε₂.", "From 0.71 eV to 1.74 eV, ε₁ is negative for one polarisation and positive for another, and that is the widest of several such stretches. But to count as hyperbolic it has to be larger in size than ε₂ in both, and no such range is 0.05 eV wide. Within that stretch it comes nearest at 1.24 eV, where ε is −32 + 23i across c and 13 + 20i along c."]}, "run_times": {"this_property": ["r²SCAN single point with independent-particle optics (6 atoms, 576 k-points, 95 bands, k·p interpolation between the k-points): 71 s on 4 vCPUs (AMD EPYC)."]}}